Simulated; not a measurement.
{"material": "amorphous As₂₇Se₄₇Te₁₈S₈", "family": "infrared chalcogenide glasses", "design": {"base": "Se", "second": "Te", "second_percent": 18, "third": "As", "third_percent": 27, "fourth": "S", "fourth_percent": 8}, "nominal_atomic_percent": {"As": 27.0, "S": 8.0, "Se": 47.0, "Te": 18.0}, "method": "One cell of this glass, which learned potentials quenched from the melt and DFT then relaxed. One cell's values scatter about the glass's. The melts were cooled under a load, which was chosen to bring six trial glasses near their measured densities. So fast a quench leaves more disorder than a real glass has, and the composition may really crystallise or unmix. VASP then calculated the cells in r²SCAN+rVV10 at one k-point, without spin. A cell counts as relaxed if no force is over 0.15 eV/Å. A learned potential proposes how the ions follow a strain or a field, and directions in which it slides are pinned. That can leave one cell's modulus a fifth too high. The moduli are Voigt's averages, an upper bound. Neighbours are counted within 0.4 Å of the sum of their covalent radii but not across four-membered rings, and their means are over the atoms. The mean bond length averages each kind of bond's median. The formation energy is from the elements' crystals and molecules, whose runs had their own cutoff and k-meshes, with no correction. The electrons' responses are plain r²SCAN's. The spectrum is of independent electrons on a finer mesh, with the empty bands raised by HSE06's shift. Tauc's line is fitted where α is 100,000 to 400,000 per cm. The index is at 1550 nm, from that spectrum alone. The index leaves out the defects' absorption, below the Tauc gap or under 0.25 eV in r²SCAN. A nearly gapless cell's index can be a fifth from the others'.", "check_against_measurements": {"summary": "Against measurements on chalcogenide films and glasses, this method's mean error, and its root-mean-square error in a change, were: density 3% low and 4% (32 cases, and 1 with no value); Young's modulus 14% low and 20% (32 cases); index 7% high and 11% (18 cases); dielectric constant κ 4% high and 24% (8 cases, and 2 with no value); Tauc gap 22% low and 29% (27 cases). Over amorphous materials of all sorts, they were 1% high and 2% for 50 bond lengths, and 1% high and 13% for 53 coordination numbers. Between like materials the Tauc gap did no better than predicting no change. There were too few cases to judge dielectric constant κ. No formation energy or thermal conductivity was compared.", "properties": {"density": {"bar": "met", "least_change_taken_as_resolved": "10%"}, "Young's modulus": {"bar": "missed, with an error in a change of 20%, against a bar of 13% and 44% for predicting no change", "least_change_taken_as_resolved": "22%"}, "refractive index": {"bar": "missed, with an error in a change of 11%, against a bar of 3.5% and 22% for predicting no change", "least_change_taken_as_resolved": "13%"}, "mean bond length": {"bar": "missed, with an error in a change of 2.7% among films, against a bar of 2% and 22% for predicting no change", "least_change_taken_as_resolved": "4%"}, "mean coordination number": {"bar": "missed, with an error in a change of 13% (15% among films), against a bar of 10% and 69% for predicting no change", "least_change_taken_as_resolved": "17%"}}, "failed": {"Tauc gap, between like materials": "an error in a change of 29%, against a bar of 9% and 24% for predicting no change"}}, "atoms_in_the_cell": {"As": 28, "S": 8, "Se": 48, "Te": 18}, "density_g_per_cm3": 4.558, "youngs_modulus_gpa": 15.493, "mean_coordination": 2.294, "mean_bond_length_angstrom": 2.463, "formation_energy_ev_per_atom": 0.017, "static_dielectric_constant": 14.66, "refractive_index": 3.136, "tauc_gap_ev": 1.225, "bulk_modulus_gpa": 14.778, "shear_modulus_gpa": 5.845, "electronic_dielectric_constant": 10.317, "hse06_gap_between_levels_at_gamma_ev": 0.736, "failures": [], "structure_from_the_learned_potential": {"cubic_cell_side_angstrom": 14.569, "positions_angstrom": {"As": [[0.589, 0.144, 1.241], [0.786, 9.75, 2.968], [8.354, 6.445, 9.956], [1.42, 0.276, 4.978], [3.522, 3.469, 4.297], [11.313, 11.815, 7.249], [2.384, 6.573, 13.718], [3.47, 10.42, 5.598], [10.909, 7.65, 7.077], [2.623, 6.492, 5.26], [12.589, 2.957, 0.601], [3.421, 12.92, 11.408], [2.719, 10.064, 13.822], [9.827, 11.441, 12.603], [7.947, 8.615, 12.728], [12.025, 5.565, 9.194], [8.932, 3.059, 2.754], [7.961, 13.922, 1.941], [7.592, 10.859, 3.725], [5.91, 9.393, 7.598], [2.875, 8.307, 8.344], [12.697, 8.118, 1.838], [7.882, 2.386, 5.764], [10.298, 5.103, 3.0], [1.865, 3.123, 12.486], [11.911, 12.155, 10.437], [6.318, 4.748, 7.673], [10.861, 0.249, 13.804]], "S": [[14.024, 9.822, 1.084], [1.743, 9.445, 6.734], [4.759, 11.333, 7.261], [4.529, 5.471, 4.584], [6.514, 0.52, 3.356], [10.248, 11.191, 9.249], [13.744, 5.828, 7.738], [7.789, 8.598, 10.483]], "Se": [[6.834, 11.869, 1.594], [8.872, 8.908, 2.92], [7.925, 0.265, 8.73], [1.376, 4.55, 4.355], [9.985, 1.952, 4.58], [13.293, 5.017, 11.189], [2.941, 0.49, 1.6], [8.199, 2.036, 11.374], [9.37, 12.364, 4.046], [12.687, 4.759, 6.129], [11.448, 1.464, 7.38], [5.447, 14.21, 11.302], [2.912, 13.923, 8.408], [3.704, 1.838, 13.247], [2.756, 5.997, 7.664], [7.433, 11.053, 12.833], [0.207, 5.818, 14.484], [13.312, 2.518, 6.405], [2.513, 8.157, 2.283], [3.429, 5.298, 0.899], [3.348, 12.395, 13.826], [10.282, 9.168, 13.205], [7.221, 4.078, 4.114], [2.804, 13.564, 3.479], [6.782, 0.124, 14.443], [8.123, 10.041, 6.821], [11.479, 0.962, 1.456], [13.711, 14.406, 4.269], [6.158, 5.388, 9.971], [4.018, 9.659, 1.292], [14.083, 7.932, 3.877], [11.642, 9.68, 6.096], [8.516, 7.697, 6.704], [13.03, 0.746, 12.755], [13.004, 10.297, 11.688], [9.126, 5.754, 12.094], [11.351, 7.889, 9.43], [10.761, 12.537, 14.566], [0.345, 2.514, 1.107], [4.087, 10.705, 10.526], [13.338, 12.147, 8.496], [1.095, 8.102, 9.962], [8.587, 3.857, 7.587], [5.071, 8.498, 5.511], [3.07, 2.893, 6.626], [2.849, 5.227, 11.795], [12.52, 4.321, 2.62], [4.514, 9.312, 12.376]], "Te": [[5.376, 3.967, 14.338], [5.239, 2.302, 7.765], [1.468, 12.738, 6.534], [10.433, 3.331, 11.259], [0.486, 13.797, 13.279], [0.85, 10.511, 10.895], [0.697, 0.435, 9.35], [6.938, 6.09, 1.145], [11.984, 1.151, 9.883], [8.012, 2.287, 13.922], [7.325, 12.832, 10.207], [11.061, 10.098, 2.396], [13.463, 11.914, 4.738], [9.631, 5.932, 0.583], [8.336, 13.491, 6.476], [13.147, 6.939, 12.932], [1.569, 2.95, 9.823], [5.862, 13.612, 5.129]]}}, "structure_relaxed_by_dft": {"cubic_cell_side_angstrom": 14.542, "positions_angstrom": {"As": [[0.256, 0.023, 1.255], [0.893, 9.742, 3.396], [8.131, 6.647, 9.779], [1.948, 14.276, 5.091], [3.36, 3.057, 4.258], [11.251, 11.564, 7.312], [2.127, 6.777, 13.592], [3.845, 10.118, 5.334], [11.465, 7.453, 7.112], [2.504, 6.136, 5.068], [12.646, 3.052, 0.501], [3.515, 13.049, 10.699], [2.476, 10.251, 13.742], [9.859, 11.598, 12.585], [7.978, 8.804, 12.822], [11.924, 5.051, 9.348], [8.92, 2.993, 2.607], [7.474, 14.189, 2.131], [7.506, 10.828, 3.554], [6.281, 8.623, 7.07], [2.857, 8.125, 8.108], [12.745, 8.474, 2.073], [7.828, 2.312, 5.655], [10.181, 5.07, 3.028], [1.708, 3.202, 12.535], [11.991, 12.162, 10.455], [6.318, 4.859, 7.406], [10.775, 0.461, 13.631]], "S": [[14.148, 10.125, 1.496], [1.97, 9.208, 6.289], [5.116, 10.588, 7.16], [4.391, 5.059, 4.394], [6.137, 0.498, 3.826], [10.315, 11.091, 9.381], [13.865, 5.277, 8.211], [7.641, 8.735, 10.541]], "Se": [[6.427, 12.111, 1.741], [8.92, 9.23, 2.34], [8.044, 0.513, 8.942], [1.236, 4.202, 4.233], [9.837, 1.685, 4.366], [12.754, 4.602, 11.57], [2.589, 0.164, 1.892], [7.304, 2.353, 11.563], [9.35, 12.317, 4.024], [12.915, 4.816, 6.259], [11.561, 1.548, 7.127], [5.518, 14.018, 11.633], [4.156, 13.732, 8.421], [3.838, 2.328, 13.267], [2.665, 5.772, 7.476], [7.464, 11.155, 12.946], [0.001, 6.09, 0.013], [13.364, 2.518, 5.985], [2.574, 8.252, 2.389], [3.368, 5.553, 0.757], [2.962, 12.593, 13.689], [10.358, 9.295, 13.133], [7.162, 3.981, 3.974], [2.719, 12.843, 3.313], [5.949, 0.715, 0.534], [8.409, 9.633, 6.444], [11.291, 1.23, 1.354], [14.115, 14.272, 4.754], [5.987, 5.507, 9.719], [3.836, 9.866, 1.261], [14.046, 7.823, 3.967], [12.497, 9.538, 6.661], [9.316, 7.511, 6.027], [12.903, 1.051, 12.739], [13.157, 10.294, 11.534], [8.86, 5.875, 11.978], [11.281, 7.459, 9.512], [10.828, 12.721, 14.481], [0.323, 2.432, 1.256], [4.19, 10.654, 10.38], [13.252, 12.399, 8.375], [0.927, 8.148, 9.522], [8.555, 3.857, 7.454], [5.254, 8.113, 4.927], [2.979, 2.681, 6.665], [2.322, 5.38, 11.661], [12.429, 4.513, 2.543], [4.483, 9.639, 12.485]], "Te": [[5.285, 4.546, 13.893], [5.305, 2.395, 7.619], [2.328, 12.523, 7.079], [9.617, 3.498, 11.541], [0.613, 13.85, 13.227], [1.023, 10.468, 10.71], [0.236, 0.463, 9.336], [6.676, 6.343, 1.237], [12.249, 1.523, 9.646], [7.66, 2.336, 14.124], [7.517, 12.999, 10.459], [11.07, 10.674, 2.749], [13.194, 11.853, 4.799], [9.296, 5.893, 0.663], [8.52, 13.718, 6.81], [13.027, 6.914, 12.71], [2.055, 2.426, 10.034], [6.121, 13.295, 5.463]]}}, "run_times": ["melt and quench on a learned NEP in LAMMPS, and an anneal on PET-MAD-S 1.6, 6 runs (98 to 102 atoms): 993 to 1,487 s each on 4 vCPUs (AMD EPYC).", "r²SCAN+rVV10 relaxation in VASP, 6 runs (98 to 102 atoms): 1,087 to 4,787 s each on 16 vCPUs (AMD EPYC).", "r²SCAN response to a field in VASP, 3 runs (98 to 102 atoms): 1,884 to 4,282 s each on 16 vCPUs (AMD EPYC).", "r²SCAN+rVV10 force constants in VASP, 3 runs (98 to 102 atoms): 592 to 766 s each on 16 vCPUs (AMD EPYC, Intel Xeon).", "r²SCAN+rVV10 elastic constants in VASP, 5 runs (98 to 102 atoms): 830 to 1,469 s each on 16 vCPUs (AMD EPYC, Intel Xeon).", "HSE06 levels in VASP, 3 runs (98 to 102 atoms): 290 to 440 s each on 16 vCPUs (AMD EPYC, Intel Xeon).", "r²SCAN optical spectrum in VASP, 3 runs (98 to 102 atoms): 574 to 1,052 s each on 16 vCPUs (AMD EPYC, Intel Xeon)."]}